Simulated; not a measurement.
{"series": "C (between the sites) paired with another guest in RuAl", "what_changes": "the other guest", "about": "These values are gathered from the members' own records, and the series may have further members that aren't given here. A pair of members is compared in the methods that have both. The methods disagree on it if two put it in opposite orders, each by more than any stated margin, and it's otherwise too close to tell if one is within that margin. Signs are counted likewise. A percentage is null where the mean size is within the margin. Agreement between methods doesn't show that they're right.", "quantities": [{"quantity": "the greatest binding energy among the forms calculated, positive where the two attract, in eV", "methods_and_checks": ["Plane-wave PAW DFT in VASP 6.6.1, at 0 K and with no zero-point energy, in one periodic supercell of the ideal crystal. The learned potential PET-MAD proposed starts, and r²SCAN relaxed them. PBEsol and RPBE are single points on those structures, scaled to each one's own volume, and might themselves prefer others. All three share r²SCAN's corrections for a denser k-mesh and for elastic images. Against five measured pairs of substitutional metals in Cu and Ag, r²SCAN's mean error is 0.03 eV (29%), and it missed our mark on their differences, so close members may be out of order. It binds six measured pairs with interstitial guests in Nb and Ta 8 to 80% too weakly, which met our mark for two interstitials, and missed it for an interstitial with a substitutional guest. Compounds haven't been checked. In three tests in Al and Cu, a larger cell moved r²SCAN's values by 0.001 to 0.08 eV (2 to 60%)."], "members": [{"member": "C (between the sites)", "note": "r²SCAN's are 5.24 Å apart.", "r²SCAN": -0.052, "PBEsol": -0.045, "RPBE": -0.039}, {"member": "Cu (in place of Ru)", "note": "r²SCAN's are 4.70 Å apart.", "r²SCAN": -0.074, "PBEsol": -0.07, "RPBE": -0.069}, {"member": "H (between the sites)", "note": "r²SCAN's are 3.72 Å apart.", "r²SCAN": 0.01, "PBEsol": 0.011, "RPBE": 0.01}, {"member": "N (between the sites)", "note": "r²SCAN's are 4.21 Å apart.", "r²SCAN": 0.0, "PBEsol": 0.0, "RPBE": 0.012}, {"member": "O (between the sites)", "note": "r²SCAN's are 4.21 Å apart.", "r²SCAN": -0.011, "PBEsol": -0.017, "RPBE": 0.004}, {"member": "Ti (in place of Al)", "note": "r²SCAN's are 3.39 Å apart.", "r²SCAN": -0.007, "PBEsol": 0.083, "RPBE": 0.045}], "agreement": {"margin": 0.02, "all methods": {"on_each_member's_sign": {"agree": 2, "disagree": 0, "too_close_to_tell": 4}, "on_each_pair's_order": {"agree": 9, "disagree": 0, "too_close_to_tell": 6}}, "PBEsol against r²SCAN": {"on_each_member's_sign": {"agree": 2, "disagree": 0, "too_close_to_tell": 4}, "on_each_pair's_order": {"agree": 10, "disagree": 0, "too_close_to_tell": 5}, "mean_difference": 0.016, "mean_absolute_difference_as_percent_of_the_mean_size": 70.1, "mean_absolute_difference_in_changes_between_members_as_percent_of_their_mean_size": 86.9}, "RPBE against r²SCAN": {"on_each_member's_sign": {"agree": 2, "disagree": 0, "too_close_to_tell": 4}, "on_each_pair's_order": {"agree": 9, "disagree": 0, "too_close_to_tell": 6}, "mean_difference": 0.0162, "mean_absolute_difference_as_percent_of_the_mean_size": 63.0, "mean_absolute_difference_in_changes_between_members_as_percent_of_their_mean_size": 50.2}}}, {"quantity": "the binding energy of the closest form calculated (r²SCAN's lowest of any within 0.15 Å of the least distance), positive where the two attract, in eV", "methods_and_checks": ["Plane-wave PAW DFT in VASP 6.6.1, at 0 K and with no zero-point energy, in one periodic supercell of the ideal crystal. The learned potential PET-MAD proposed starts, and r²SCAN relaxed them. PBEsol and RPBE are single points on those structures, scaled to each one's own volume, and might themselves prefer others. All three share r²SCAN's corrections for a denser k-mesh and for elastic images. Against five measured pairs of substitutional metals in Cu and Ag, r²SCAN's mean error is 0.03 eV (29%), and it missed our mark on their differences, so close members may be out of order. It binds six measured pairs with interstitial guests in Nb and Ta 8 to 80% too weakly, which met our mark for two interstitials, and missed it for an interstitial with a substitutional guest. Compounds haven't been checked. In three tests in Al and Cu, a larger cell moved r²SCAN's values by 0.001 to 0.08 eV (2 to 60%)."], "members": [{"member": "C (between the sites)", "note": "r²SCAN's are 1.51 Å apart.", "r²SCAN": -0.384, "PBEsol": -0.336, "RPBE": -0.395}, {"member": "Cu (in place of Ru)", "note": "r²SCAN's are 2.25 Å apart.", "r²SCAN": -0.359, "PBEsol": -0.396, "RPBE": -0.331}, {"member": "H (between the sites)", "note": "r²SCAN's are 1.99 Å apart.", "r²SCAN": -0.699, "PBEsol": -0.654, "RPBE": -0.649}, {"member": "N (between the sites)", "note": "r²SCAN's are 2.38 Å apart.", "r²SCAN": -0.884, "PBEsol": -0.858, "RPBE": -0.813}, {"member": "O (between the sites)", "note": "r²SCAN's are 2.49 Å apart.", "r²SCAN": -0.768, "PBEsol": -0.706, "RPBE": -0.619}, {"member": "Ti (in place of Al)", "note": "r²SCAN's are 1.98 Å apart.", "r²SCAN": -0.033, "PBEsol": 0.083, "RPBE": 0.045}], "agreement": {"margin": 0.02, "all methods": {"on_each_member's_sign": {"agree": 5, "disagree": 1}, "on_each_pair's_order": {"agree": 13, "disagree": 2}}, "PBEsol against r²SCAN": {"on_each_member's_sign": {"agree": 5, "disagree": 1}, "on_each_pair's_order": {"agree": 14, "disagree": 1}, "mean_difference": 0.0433, "mean_absolute_difference_as_percent_of_the_mean_size": 10.7, "mean_absolute_difference_in_changes_between_members_as_percent_of_their_mean_size": 15.1}, "RPBE against r²SCAN": {"on_each_member's_sign": {"agree": 5, "disagree": 1}, "on_each_pair's_order": {"agree": 14, "disagree": 1}, "mean_difference": 0.0608, "mean_absolute_difference_as_percent_of_the_mean_size": 12.4, "mean_absolute_difference_in_changes_between_members_as_percent_of_their_mean_size": 16.8}}}]}